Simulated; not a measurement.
{"formula": "Ag5BiSe4", "space_group": "C2/m", "property": "effective masses", "method": {"name": "r²SCAN without spin–orbit coupling or phonons, as the bare bands' conductivity masses, averaged over each edge's carriers at 300 K", "program": "The DFT code and BoltzTraP2 26.3.1", "known_error": "Our tests don't cover masses that fail their checks, or that are from a gap under 0.1 eV."}, "notes": ["Carrier masses, by BoltzTraP2 on the DFT code's bands in r²SCAN without spin–orbit coupling, whose gap is 0.10 eV. They are averaged over the carriers in all of a band edge's valleys at 300 K, with one relaxation time. Below, k is in the reciprocal axes of the conventional cell. The figures in these notes are only a guide, and aren't given as values.", "The remaining notes are on the crystal's structure and ground state.", "r²SCAN puts Cu's and Ag's filled d levels too high, so such a compound's gap is typically 0.6 to 1.1 eV too narrow, and can close."], "caution": "Some of these results are doubtful; see the notes after them.", "structure": {"cell": {"a": 17.006, "b": 4.129, "c": 6.738, "beta": 103.32}, "sites": [["Ag", "2a", 0, 0, 0], ["Ag", "4i", 0.2994, 0, 0.8286], ["Ag", "4i", 0.3055, 0, 0.3998], ["Bi", "2c", 0, 0, 0.5], ["Se", "4i", 0.1494, 0, 0.8349], ["Se", "4i", 0.4367, 0, 0.7331]], "relaxed_in": "r²SCAN", "starting_structure": "a calculated one from the Alexandria database"}, "values": {"electron_mass_mₑ": null, "hole_mass_mₑ": null}, "ground_state": {"method": "r²SCAN", "program": "dft", "energy_above_hull_meV_per_atom": 68, "magnetic_order": "none"}, "notes_on_the_results": {"notes": ["Electrons, whose edge lies at a point near k = (0, 0.2, 0): 0.21 mₑ along b, 0.22 at 17° from [10−1] and 0.45 at 31° from [101], with a harmonic mean of 0.26. Their density-of-states mass, with all bands and valleys, is 0.44 mₑ. At the edge's own wavevector, the next band lies 2.01 eV higher. Among the states within 0.1 eV of the edge, that vertical distance falls to about 0.63 eV.", "Holes, whose edge lies at a point near k = (0, 0.21, 0.49): 0.22 mₑ at 32° from the normal to the ab plane, 0.30 along b and 0.44 at 12° from [10−1], with a harmonic mean of 0.30. Their density-of-states mass, with all bands and valleys, is 0.47 mₑ. At the edge's own wavevector, the next band lies 0.62 eV lower. Among the states within 0.1 eV of the edge, that vertical distance falls to about 0.51 eV.", "With a gap under 0.1 eV the masses are unsure, since a slight error in the levels could close it, or change a light mass greatly.", "The remaining notes are on the crystal's structure and ground state.", "The crystal's relaxation moved far from the starting structure."]}, "run_times": {"this_property": ["r²SCAN single point with band energies, 6 runs (10 atoms, 135 k-points): from 10 s (bands at 64 k-points) to 37 s (bands at 287 k-points) on 16 vCPUs, summing to 1.7 min.", "r²SCAN single point with band energies (10 atoms, 135 k-points, bands at 1 k-point): 19 s on 4 vCPUs (Intel Xeon).", "BoltzTraP2, band interpolation and Boltzmann transport (10 atoms, 3 bands, 666 irreducible k-points): 33 s on 4 vCPUs (AMD EPYC).", "Together these used 30 vCPU-minutes."]}}